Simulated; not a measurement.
{"formula": "TiIr2Pd", "space_group": "P4/mmm", "property": "plasma frequency and Fermi velocity", "method": {"name": "r²SCAN", "program": "The DFT code and BoltzTraP2 26.3.1", "known_error": "In our tests on 28 metals, its plasma frequencies missed the measured ones by 13% in the median and were mostly too high, most of all in the magnets Fe and FeSn, at 1.7 and 2.6 times the measured."}, "notes": ["BoltzTraP2 interpolated the bands from 320 irreducible k-points. The sums over the Fermi surface are at 300 K, without spin–orbit coupling. The plasma frequency is Drude's, unscreened. All electrons are taken to have one mean free path λ, which isn't calculated. Correlations that make electrons heavier are left out."], "structure": {"cell": {"a": 3.892, "c": 3.792}, "sites": [["Ti", "1a", 0, 0, 0], ["Ir", "2e", 0, 0.5, 0.5], ["Pd", "1c", 0.5, 0.5, 0]], "relaxed_in": "r²SCAN", "starting_structure": "a calculated one from the Alexandria database"}, "values": {"plasma_frequency_eV": 5.44, "rms_fermi_velocity_1e5_m_per_s": 5.77, "resistivity_times_mean_free_path_1e-16_ohm_m2": 10.1, "lowest_plasma_frequency_eV": 4.78, "highest_plasma_frequency_eV": 5.74, "resistivity_times_mean_free_path_along_best_axis_1e-16_ohm_m2": 9.13, "resistivity_times_mean_free_path_along_worst_axis_1e-16_ohm_m2": 12.8}, "ground_state": {"method": "r²SCAN", "program": "dft", "energy_above_hull_meV_per_atom": 81, "magnetic_order": "none"}, "notes_on_the_results": {"notes": ["The plasma frequency is 5.74 eV in the ab plane and 4.78 along c, with a root mean square of 5.44. On their own k-mesh, these sums have 0.49 states per eV and atom at the Fermi level.", "The resistivity times λ is 9.13 × 10⁻¹⁶ Ω m² in the ab plane and 12.8 along c, with a harmonic mean of 10.1."]}, "run_times": {"this_property": ["r²SCAN single point with band energies, 3 runs (4 atoms, 686 k-points): from 11 s (bands at 129 k-points) to 17 s (bands at 320 k-points) on 4 vCPUs (Intel Xeon), summing to 42 s.", "BoltzTraP2, band interpolation and Boltzmann transport, 2 runs (4 atoms): 16 s (6 bands, 129 irreducible k-points) and 17 s (5 bands, 320 irreducible k-points) on 4 vCPUs (AMD EPYC).", "Together these used 5.0 vCPU-minutes."]}}